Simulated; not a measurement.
{"formula": "Sc3Zr3MnTe2", "space_group": "P-62m", "property": "magnetic moments under pressure", "method": {"name": "r²SCAN, from cells of slightly less and more volume with the shape and atoms relaxed, at 0 K", "program": "dft", "known_error": "In our tests of r²SCAN on three strongly magnetic metals, the net moment's fall with pressure was within 12% of the measured one in two of them, but three times too small in YFe₂, and in 29 crystals whose d ln m/d ln V was 1 or more, another meta-GGA found no magnetic order in half, and typically differed by a factor of two in the rest."}, "notes": ["The values leave out spin–orbit coupling.", "The remaining notes are on the crystal's structure and ground state.", "r²SCAN can give a metal moments that are too large, or that the real one lacks, and can choose the wrong order."], "values": {"log_moment_slope_with_log_volume": 1.48, "hydrostatic_bulk_modulus_GPa": 71.8}, "structure": {"cell": {"a": 7.732, "c": 3.878}, "sites": [["Sc", "3f", 0.3966, 0, 0], ["Zr", "3g", 0.7645, 0, 0.5], ["Mn", "1a", 0, 0, 0], ["Te", "2d", "1/3", "2/3", 0.5]], "relaxed_in": "r²SCAN", "starting_structure": "a calculated one from the Open Quantum Materials Database"}, "ground_state": {"method": "r²SCAN", "program": "dft", "energy_above_hull_meV_per_atom": 19, "magnetic_order": "ferromagnetic"}, "notes_on_the_results": {"notes": ["With 2% less and more volume (steps of 0.02 in ln V), and the shape and atoms relaxed, in the same magnetic order, the pressure changes by +1.53 and −1.35 GPa, which is a bulk modulus of 71.8 GPa. Each 1% of volume changes a by 0.18% and c by 0.64%.", "The integral of the spin density's size, which is 0.52 μB per atom, changes by −3.12% when squeezed and by +2.79% when stretched, so d ln m/d ln V is 1.48. The net moment changes by −0.060 and +0.012 μB per formula unit."]}, "run_times": {"this_property": ["r²SCAN relaxation in a fixed cell, 7 runs (9 atoms, 637 k-points, spin-polarised): from 16 s (3 steps) to 1.9 min (4 steps) on 16 vCPUs, summing to 5.1 min."]}}